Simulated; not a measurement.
{"formula": "BiMnSe2", "space_group": "R-3m", "property": "magnetic moments under pressure", "method": {"name": "r²SCAN+rVV10, from cells of slightly less and more volume with the shape and atoms relaxed, at 0 K", "program": "dft", "known_error": "In our tests of r²SCAN on three strongly magnetic metals, the net moment's fall with pressure was within 12% of the measured one in two of them, but three times too small in YFe₂, and in 29 crystals whose d ln m/d ln V was 1 or more, another meta-GGA found no magnetic order in half, and typically differed by a factor of two in the rest."}, "notes": ["The values leave out spin–orbit coupling.", "The remaining notes are on the crystal's structure and ground state.", "Without a U, r²SCAN+rVV10 can turn an insulating sulfide or selenide with moments into a metal, as r²SCAN did GaV₄S₈ in our tests, though most such metals had no gap in HSE06 either.", "r²SCAN+rVV10 can give a metal moments that are too large, or that the real one lacks, and can choose the wrong order."], "caution": "The crystal's structure or ground state is in some doubt; see the notes after the results.", "structure": {"cell": {"a": 3.64, "c": 25.953}, "sites": [["Bi", "3a", 0, 0, 0], ["Mn", "3b", 0, 0, 0.5], ["Se", "6c", 0, 0, 0.1116]], "relaxed_in": "r²SCAN+rVV10", "starting_structure": "a calculated one from the Alexandria database"}, "values": {"log_moment_slope_with_log_volume": 0.52, "hydrostatic_bulk_modulus_GPa": 57.6}, "ground_state": {"method": "r²SCAN+rVV10", "program": "dft", "energy_above_hull_meV_per_atom": 123, "magnetic_order": "ferromagnetic"}, "notes_on_the_results": {"notes": ["With 2% less and more volume (steps of 0.02 in ln V), and the shape and atoms relaxed, in the same magnetic order, the pressure changes by +1.20 and −1.10 GPa, which is a bulk modulus of 57.6 GPa. Each 1% of volume changes a by 0.42% and c by 0.15%.", "The integral of the spin density's size, which is 1.11 μB per atom, changes by −1.02% when squeezed and by +1.05% when stretched, so d ln m/d ln V is 0.52. The net moment changes by −0.006 and +0.008 μB per formula unit.", "The remaining notes are on the crystal's structure and ground state.", "The Mn ions lie on a symmetry axis and, by a rough count from the net moment, may have their d level partly filled, and no run started from a Jahn–Teller distortion that alternates from ion to ion. So r²SCAN+rVV10 could have missed a gap that needs such a distortion, or an order of the orbitals or charges."]}, "run_times": {"this_property": ["r²SCAN+rVV10 relaxation in a fixed cell, 5 runs (4 atoms, 2,700 k-points, spin-polarised): from 14 s (3 steps) to 46 s (2 steps) on 16 vCPUs, summing to 2.4 min."]}}